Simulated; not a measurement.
{"formula": "BaCa2F8", "space_group": "C2/m", "property": "large polarons", "method": {"name": "r²SCAN, by Fröhlich's model and Feynman's solution of it, from the band masses, the Born charges and the vibrations at Γ", "program": "dft", "known_error": "In our tests on six simple semiconductors and halides, the electrons' coupling lay within 20% of the value that follows from measurements in five (listed by Devreese, arXiv:cond-mat/0004497) and was half of it in CuCl (whose measured phonon we took from memory), and holes, edges of d or f bands and compounds of Pb, Bi or Po weren't tested."}, "notes": ["Masses are in electron masses, at the polar phonons' energy from each band edge, and α is the Fröhlich coupling. The model leaves out short-range forces, which can trap a carrier whatever its α.", "Here k is in the reciprocal vectors of the cell that is given.", "The remaining notes are on the crystal's structure and ground state.", "The gap of a halide in r²SCAN is typically 25 to 35% too narrow, by our tests."], "caution": "Some of these results are doubtful; see the notes after them.", "values": {"electron_frohlich_coupling": null, "electron_polaron_binding_meV": null, "electron_polaron_mass_m_e": null, "hole_frohlich_coupling": null, "hole_polaron_binding_meV": null, "hole_polaron_mass_m_e": null, "mean_longitudinal_polar_phonon_meV": null}, "structure": {"cell": {"a": 6.823, "b": 11.217, "c": 4.233, "beta": 90.22}, "sites": [["Ba", "2a", 0, 0, 0], ["Ca", "4h", 0, 0.2863, 0.5], ["F", "4g", 0, 0.2399, 0], ["F", "4i", 0.4325, 0, 0.8631], ["F", "8j", 0.2071, 0.1208, 0.4954]], "relaxed_in": "r²SCAN", "starting_structure": "a calculated one from the Alexandria database"}, "ground_state": {"method": "r²SCAN", "program": "dft", "energy_above_hull_meV_per_atom": 87, "magnetic_order": "none"}, "notes_on_the_results": {"notes": ["A vibration at Γ is imaginary, at 86i cm⁻¹, so the crystal would distort. That vibration's kinetic energy is 96% F.", "ε∞ is 2.86. What follows is for the undistorted crystal, and leaves out any vibration that stays imaginary with the long wave's own field. By the others, 1/ε∞ − 1/ε₀, as a mean over directions, is 0.265. The longitudinal polar modes that screen most lie between 14 and 62 meV. One mean stands for them only roughly. Of all this, only ε∞ counts as a value.", "Electrons, at the zone-boundary point k = (0, 0, 0.5): the conductivity mass is 18, and α uses ⟨√m⟩² = 21. Summed over the polar modes, α is 25.20, and with a mean phonon of 36 meV the length √(ħ/2mω) is 2.2 Å. The polaron is bound by 2530 meV, and its mass is 260000. With the band's anisotropy, the coupling is taken to add to the polaron's mass as α = 29.43 would in a round band. By direction and band, the masses run from about 8.5 to 44 or more, so one mass stands for them only roughly. The polaron's binding and mass are unsure, since so strongly coupled a carrier may well trap itself and hop, which a large polaron's model doesn't describe. None of these numbers for the electrons counts as a value, since the crystal would distort.", "Holes, at the zone-boundary point k = (0, 1, 0): the conductivity mass is 4.2, and α uses ⟨√m⟩² = 4.4. Summed over the polar modes, α is 11.47, and with a mean phonon of 36 meV the length √(ħ/2mω) is 4.9 Å. The polaron is bound by 598 meV, and its mass is 1200. The polaron's binding and mass are unsure, since so strongly coupled a carrier may well trap itself and hop, which a large polaron's model doesn't describe. None of these numbers for the holes counts as a value, since the crystal would distort, and since in r²SCAN another valley at a point near k = (0.07, 0, 0.1), or a flat stretch of the band, lies within 0.05 eV of their edge, and the model leaves that out.", "With so narrow a calculated gap, ε∞ and a light band's mass can be far off, and the polarons' values with them."]}, "run_times": {"this_property": ["r²SCAN DFPT Γ-point phonons, permittivity and Born charges with their ground state (11 atoms, 144 k-points, further k-points of its own for the field's response): 57 s on 16 vCPUs (Intel Xeon).", "r²SCAN single point with band energies, 4 runs (11 atoms, 60 k-points): from 12 s (bands at 15 k-points) to 26 s (bands at 105 k-points) on 4 vCPUs (Intel Xeon), summing to 77 s.", "Together these used 20 vCPU-minutes."]}}